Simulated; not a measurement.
{"material": "amorphous SiO₂/largely crystalline HfO₂ with an oxide layer of 50% Ca and 50% V", "family": "dipole layers between amorphous silica and largely crystalline hafnia", "design": {"dopant": "V", "codopant": "Ca", "share": 50}, "added_cations_1e14_per_cm2": {"Ca": 3.63, "V": 3.63}, "method": "Learned potentials made this structure. NEP89 quenched the two films, and PET-MAD relaxed them, and then, with every mass set to 25 u, melted the middle of the stack at 5000 K, held it at 3200 K for 4.5 ps, cooled it to 1400 K in 9 ps and then to 100 K, and relaxed it. r²SCAN in our DFT code at 500 eV (PAW, Γ point, dipole correction) then relaxed it for up to 12 steps, towards 0.12 eV/Å. Atoms tagged 0 stayed where the potentials put them, and those tagged 2 moved as one body. The undoped stacks' and crystalline oxides' values were calculated beforehand in our DFT code, with the same PAW files. A threshold shift is the vacuum step of a blank, which is the same stack with a layer of HfO₂, less this stack's.", "check_against_measurements": {"summary": "This method missed its check against measured shifts twice. At first, against the stack with no layer, only three of La, Al, Y, Mg and Sc had the right sign, where four were asked. The blank was brought in after that, and Ti, Ta, Sr and three lanthanides were tried, the last with Y standing in for them in the melt. Differences between layers were then 0.32 V off (root mean square), where 0.25 was allowed and predicting no change gives 0.44. Against the blank, ten of the 11 shifts were too negative, and two of the three measured as positive weren't reproduced. The most negative shift was about twice the largest reported for it, and for the four new elements with negative measured shifts, differences were no better than predicting none. So the check supports a large change's direction, and not its size. Most measured doses are unknown, and two values are inferred from abstracts. The other elements, and the gap, thickness and energy, are unchecked.", "properties": {"threshold shift": {"bar": "missed, with differences between layers 0.32 V off, where 0.25 was allowed and predicting no change gives 0.44, and two of three measured positive shifts not reproduced", "least_change_taken_as_resolved": "0.75 V"}}}, "limits": "There is no silicon channel, gate metal or fixed charge, and the layer was put at the interface by hand. The potentials have no explicit long-range electrostatics. PET-MAD's energies favour large dipoles more than r²SCAN's do, so it probably exaggerates differences between layers. The slab's free faces can set its gap. The melt's height is fixed by an assumed volume for each oxide, which the added thickness mostly repeats.", "zero_of_the_shifts": "The blank only adds HfO₂ to HfO₂, which should shift nothing, yet its vacuum step lies 0.26 ± 0.05 V from that of the stack with no layer, for an unknown cause. So the zero of these shifts is unsure by about that much, and those from the blank were mostly more negative than the measured ones.", "cells": 126, "threshold_shift_V": {"mean": -0.454, "standard_error": 0.074}, "added_thickness_angstrom": {"mean": 2.824, "standard_error": 0.027}, "slab_gap_r2SCAN_plus_HSE06_opening_eV": {"mean": 3.163, "standard_error": 0.061}, "energy_per_cation_from_crystalline_oxide_eV": {"mean": -0.613, "standard_error": 0.035}, "single_cells_shifts_V": [0.03, -1.63, -0.84, -0.26, -0.54, 1.8, -0.22, -0.31, 0.24, -0.92, 0.39, -1.39, -0.48, 0.21, -0.49, 0.31, -1.03, -0.28, 0.24, 0.14, -0.86, -0.66, -0.13, -0.31, 0.81, 1.49, -1.05, -1.57, -1.95, 0.08, 0.02, -0.82, -0.33, -0.8, -0.56, -1.6, -1.4, -0.9, -0.27, -0.84, -1.0, -0.28, 0.61, -1.09, -0.66, -3.08, -1.2, 1.42, -0.62, -0.87, -0.43, -0.19, -0.37, 0.89, 0.21, 0.28, -1.08, 1.74, 0.59, -0.84, -0.27, -1.65, -1.73, -0.59, -1.43, -0.92, -0.17, -0.21, -0.98, -1.34, -1.19, -0.19, -0.75, -0.72, 1.31, -1.15, -0.49, -1.87, -0.14, -1.27, 0.77, -1.12, 0.23, 0.23, 0.16, -0.72, -0.91, -1.33, -1.76, -0.72, -0.62, -0.48, -0.9, 0.04, 0.06, 1.02, -0.04, 0.07, -1.3, -1.54, -0.27, -0.22, -0.38, -0.49, -0.19, -0.38, -0.6, -0.81, -1.15, -2.04, 0.07, 0.13, 0.47, -0.21, 0.28, -0.6, 0.78, 0.93, -1.93, -1.55, 0.56, -1.17, 0.12, -0.81, -0.01, -0.56], "report": "Means over 126 cells, each ± its standard error. Learned potentials melted, quenched and relaxed them, and r²SCAN relaxed their middles further.\nLeft out: 2 because the gap was under 0.2 eV.\nThreshold shift from the blank: −0.45 ± 0.07 V. Single cells scatter by 0.83 V, with quartiles of −0.96, −0.49 and +0.07 V.\nThat is a dipole of −0.17 ± 0.03 D for each added cation, counted positive where the hafnia's side is positive.\nFrom the stack with no layer, the shift would be −0.20 ± 0.08 V. The check against measurements didn't settle which zero is better.\nFormal ionic charges on the same atoms, with no electronic screening, would give −0.87 ± 0.29 V from the blank.\nIn 4 of the cells, HSE06 at fixed atoms moves the shift by −0.05 ± 0.02 V. That isn't included.\nNo measured shift was compared for Ca.\nNo measured shift was compared for V.\nCa: effective coordination number 4.9, with Ca–O bonds of 2.34 Å. Of its oxygens, 38% also bind Si and 50% Hf. Its depths have a standard deviation of 2.1 Å.\nV: effective coordination number 3.9, with V–O bonds of 1.72 Å. Of its oxygens, 20% also bind Si and 52% Hf. Its depths have a standard deviation of 1.6 Å.\nAgainst the stack with no layer, Si–O–Si bridges change by −0.1 ± 0.2 a cell, and oxygens on just one Si by +0.4 ± 0.4. Against the blank, whose HfO₂ itself opens about two bridges, they change by +1.9 ± 0.2 and −3.7 ± 0.3.\nThickness added to the stack with no layer: +2.82 ± 0.03 Å. The melt was held 2.72 Å taller, by an assumed 37.5 Å³ for each added cation with its oxygen, so this thickness mostly repeats an input.\nGap of the whole slab: 3.16 ± 0.06 eV, against 5.09 in the blank. It is r²SCAN's mean of 1.94 eV, plus the 1.22 eV that HSE06 adds in 4 of the cells.\nIn r²SCAN the highest filled state lies 94% on O, with 36% in the two unmelted outer layers. In r²SCAN the lowest empty state lies 71% on V, 26% on O, with 0% in the two unmelted outer layers. A state's shares are as our DFT code divides it among the atoms, and another division would give other shares.\nEnergy to take in a cation from CaO (space group 225, relaxed in r²SCAN in VASP) and V₂O₅ (space group 59, relaxed in r²SCAN in VASP): −0.61 ± 0.03 eV. It includes what the fast quench leaves in the glass.\nr²SCAN's root mean square force on the melted atoms was 0.22 eV/Å before it relaxed them. The largest force left in a cell has a median of 0.10 eV/Å, and is at most 1.81.", "run_times": ["melt and quench of 2 cells with the learned potential PET-MAD, 64 runs (166 atoms): 2,355 to 5,177 s each on 4 vCPUs (AMD EPYC, Intel Xeon).", "r²SCAN relaxation in our DFT code, 128 runs (166 atoms): 123 to 894 s each on 16 vCPUs (AMD EPYC, Intel Xeon).", "HSE06 single point in our DFT code, 4 runs (166 atoms): 862 to 1,132 s each on 16 vCPUs (Intel Xeon)."]}